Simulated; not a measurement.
{"formula": "NaCoMnSe3", "space_group": "P2_1/m", "property": "orbital make-up of the electronic states", "method": {"name": "r²SCAN, with Löwdin's projections of the states", "program": "our DFT code", "known_error": "In our tests on 61 crystals, our DFT code and VASP agreed within 0.05 eV on a centre and 1 point on a share nine times in ten, but another choice of orbitals often changes a share by 10 to 60% of itself, and typically moves a centre by 0.1 eV, or by 0.3 for an early metal's d and 0.7 for a metal's p."}, "notes": ["Our DFT code projects the states on free atoms' orbitals, made orthogonal by Löwdin's method, and our own script averages over energy, so counts and shares are approximate.", "A shell's centre is the mean energy of the middle 80% of its filled states, over all its element's atoms, and its marks are the means around their 10% and 90% points. Its count includes its share of the bonds, so a formally empty shell has one too.", "Energies are from the valence-band top, and states are counted down to −12 eV, or −17 for Se 4p. A shell may have gaps between its marks, so its centre is a mean and needn't be a level. Weight in a distant band can pull a mark far out, and the centre too.", "The shares of the highest filled and the lowest empty state are means over any states that are degenerate with them. Those within 0.3 eV can differ, since a flatter band nearby can outweigh that state.", "The rest of the states lies in shells that aren't named, such as most elements' outer s, or in no orbital, as between the atoms. Most metals' empty p shells aren't projected on, so their neighbours' counts and shares take in part of that weight.", "These states are calculated without spin–orbit coupling, which would split Se 4p.", "The remaining notes are on the crystal's structure and ground state.", "r²SCAN's large moments can open a gap in a chalcogenide or pnictide of Fe, Co or Ni that is really a metal, as FeSe is, though a real gap may also be over twice as wide.", "r²SCAN can choose the wrong magnetic order, or give one to a crystal that really has none."], "caution": "The crystal's structure or ground state is in some doubt; see the notes after the results.", "values": {"filled_shells": {"Co 3d": {"electrons_per_atom": 7.5, "centre_eV": -2.69, "lower_mark_eV": -4.6, "upper_mark_eV": -0.7}, "Mn 3d": {"electrons_per_atom": 5.3, "centre_eV": -3.45, "lower_mark_eV": -4.6, "upper_mark_eV": -1.7}, "Se 4p": {"electrons_per_atom": 4.9, "centre_eV": -3.11, "lower_mark_eV": -5.0, "upper_mark_eV": -1.1}}, "shares_within_0.3_eV_of_the_valence_band_top_percent": {"Se 4p": 63, "Co 3d": 31, "Mn 3d": 3, "the rest": 3}, "shares_within_0.3_eV_of_the_conduction_band_bottom_percent": {"Se 4p": 54, "Mn 3d": 25, "Co 3d": 15, "the rest": 6}, "shares_of_the_highest_filled_state_percent": {"Se 4p": 68, "Co 3d": 27, "Mn 3d": 3, "the rest": 2}, "shares_of_the_lowest_empty_state_percent": {"Se 4p": 55, "Mn 3d": 26, "Co 3d": 13, "the rest": 6}}, "structure": {"cell": {"a": 7.167, "b": 3.683, "c": 10.711, "beta": 106.73}, "sites": [["Na", "2e", 0.2881, 0.25, 0.3074], ["Co", "2e", 0.0883, 0.25, 0.6016], ["Mn", "2e", 0.6576, 0.25, 0.1253], ["Se", "2e", 0.095, 0.25, 0.825], ["Se", "2e", 0.5796, 0.25, 0.8701], ["Se", "2e", 0.7527, 0.25, 0.4712]], "relaxed_in": "r²SCAN", "starting_structure": "a calculated one from the Alexandria database"}, "ground_state": {"method": "r²SCAN", "program": "our DFT code", "energy_above_hull_meV_per_atom": 55, "magnetic_order": "antiferromagnetic"}, "notes_on_the_results": {"notes": ["The remaining notes are on the crystal's structure and ground state.", "The crystal's relaxation moved far from the starting structure."]}, "run_times": {"this_property": ["Our DFT code, r²SCAN single point with density of states (24 atoms, 120 k-points, 450-point k-mesh for the density of states, spin-polarised): 12 min on 16 vCPUs (Intel Xeon)."]}}